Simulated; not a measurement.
{"formula": "LiInS2", "space_group": "Pna2_1", "property": "relaxed structure and formation energy", "method": {"name": "r²SCAN", "program": "dft", "known_error": "On compounds other than oxides and halides in our tests, it missed measured formation enthalpies by 0.06 eV per atom and volumes by 1.6% on average. Its competing phases and elements may have used any of our builds. Put on one zero, their energies agreed within 0.13 meV per atom in nine of ten, but about one magnetic run in fifty ended in another state."}, "notes": ["A learned potential took the relaxation's first steps, and DFT finished it. No distortion of lower symmetry was looked for, except any that an order of spins or orbitals brings, so the crystal may be unstable against one.", "The hull is built from a list of measured and predicted phases of these elements, in the same method. Most of those were relaxed by a learned potential and then loosely by DFT, which in a few left the potential's cell as it was.", "A label such as S1 counts that element's sites, in the structure's order.", "The formation energy is relative to bcc Li, tetragonal In and orthorhombic S₈.", "The gap in r²SCAN is typically 20 to 30% too narrow, by our tests."], "structure": {"cell": {"a": 6.934, "b": 8.095, "c": 6.527}, "sites": [["Li", "4a", 0.0852, 0.1242, 0], ["In", "4a", 0.0812, 0.6256, 0.0019], ["S", "4a", 0.081, 0.6279, 0.3818], ["S", "4a", 0.083, 0.1231, 0.3751]], "relaxed_in": "r²SCAN", "before_relaxation": {"source": "a measured one from the Crystallography Open Database", "space_group": "Pna2_1", "cell": {"a": 6.887, "b": 8.05, "c": 6.474}, "sites": [["Li", "4a", 0.0912, 0.1121, 0], ["In", "4a", 0.0805, 0.6256, 0.0119], ["S", "4a", 0.0802, 0.6296, 0.3923], ["S", "4a", 0.0842, 0.1263, 0.3862]]}}, "values": {"formation_energy_eV_per_atom": -1.135, "energy_above_hull_meV_per_atom": 0, "cohesive_energy_eV_per_atom": 3.61, "band_gap_eV": 2.76, "gap_is_direct": true, "least_direct_gap_eV": 2.76, "density_g_per_cm3": 3.37, "volume_Å3_per_atom": 22.9, "magnetic_order": "none", "dimensions_of_bonding": 3, "is_polar": true, "nearest_neighbours_Å": {"Li–S": 2.44, "In–S": 2.47}, "neighbours": {"Li": "4 S (2 at 2.44, 1 at 2.45 and 1 at 2.46 Å) [LiS₄ tetrahedron]", "In": "4 S (3 at 2.47 and 1 at 2.48 Å) [InS₄ tetrahedron]", "S1": "2 Li at 2.44 Å and 2 In at 2.47 and 2.48 Å", "S2": "2 Li at 2.45 and 2.46 Å and 2 In at 2.47 Å"}, "shortest_distances_of_other_pairs_Å": {"Li–In": 3.99}, "lowest_mixture_of_other_formulas": [{"formula": "LiIn5S8", "space_group": "F-43m", "share_of_atoms": 0.7, "formation_energy_eV_per_atom": -0.883, "structure_is_from": "OQMD"}, {"formula": "Li2S", "space_group": "Fm-3m", "share_of_atoms": 0.3, "formation_energy_eV_per_atom": -1.511, "structure_is_from": "the Materials Project"}], "energy_above_that_mixture_meV_per_atom": -63}, "measured": ["Measured at an unlisted temperature: a = 6.887 Å, b = 8.050 Å and c = 6.474 Å (Doklady Akademii Nauk SSSR 280, 398, 1985; COD 1508502). The relaxed volume is 2.1% larger. In the measured cell, the relaxed fractional coordinates put every atom within 0.12 Å of its measured place.", "The measured band gap is 3.72 eV, a direct gap, at 80 K, on a single crystal, taken here to be of the form with space group Pna2_1 (Fossier et al., arXiv:physics/0307082, 2003).", "The measured heat capacity is 23.23 J/(K·mol of atoms), at 300 K, by calorimetry against alumina (Fossier et al., arXiv:physics/0307082, 2003).", "The measured linear thermal expansion is 9 × 10⁻⁶/K, along a, at 293 K, by interferometric dilatometry, on a single crystal (Fossier et al., arXiv:physics/0307082, 2003). In this crystal's measurements the axes have been renamed where needed, so that they should be the calculated cell's. The papers may name them otherwise.", "The measured linear thermal expansion is 16.4 × 10⁻⁶/K, along b, at 293 K, by interferometric dilatometry, on a single crystal (Fossier et al., arXiv:physics/0307082, 2003). In this crystal's measurements the axes have been renamed where needed, so that they should be the calculated cell's. The papers may name them otherwise.", "The measured linear thermal expansion is 6.8 × 10⁻⁶/K, along c, at 293 K, by interferometric dilatometry, on a single crystal (Fossier et al., arXiv:physics/0307082, 2003). In this crystal's measurements the axes have been renamed where needed, so that they should be the calculated cell's. The papers may name them otherwise.", "The measured thermal conductivity of the lattice is 6 W/(m K), along a, at 300 K, on a single crystal (quoted by Fossier et al., arXiv:physics/0307082, 2003). In this crystal's measurements the axes have been renamed where needed, so that they should be the calculated cell's. The papers may name them otherwise.", "The measured thermal conductivity of the lattice is 6.2 W/(m K), along b, at 300 K, on a single crystal (quoted by Fossier et al., arXiv:physics/0307082, 2003). In this crystal's measurements the axes have been renamed where needed, so that they should be the calculated cell's. The papers may name them otherwise.", "The measured thermal conductivity of the lattice is 7.6 W/(m K), along c, at 300 K, on a single crystal (quoted by Fossier et al., arXiv:physics/0307082, 2003). In this crystal's measurements the axes have been renamed where needed, so that they should be the calculated cell's. The papers may name them otherwise.", "The measured highest infrared-active phonon that isn't an LO mode is 400 cm⁻¹, at room temperature, by infrared reflectivity, on a single crystal (Fossier et al., arXiv:physics/0307082, 2003).", "The measured refractive index is 2.164, for light polarised along a, at 1,064 nm, at 293 K, on a single crystal (Fossier et al., arXiv:physics/0307082, 2003). In this crystal's measurements the axes have been renamed where needed, so that they should be the calculated cell's. The papers may name them otherwise.", "The measured refractive index is 2.129, for light polarised along b, at 1,064 nm, at 293 K, on a single crystal (Fossier et al., arXiv:physics/0307082, 2003). In this crystal's measurements the axes have been renamed where needed, so that they should be the calculated cell's. The papers may name them otherwise.", "The measured refractive index is 2.173, for light polarised along c, at 1,064 nm, at 293 K, on a single crystal (Fossier et al., arXiv:physics/0307082, 2003). In this crystal's measurements the axes have been renamed where needed, so that they should be the calculated cell's. The papers may name them otherwise.", "The measured piezoelectric coefficient d₃₃ is 7.5 pC/N, from 293 to 328 K, by optical interferometry, on a single crystal (Fossier et al., arXiv:physics/0307082, 2003).", "A measured gap includes the effects of vibrations and of spin–orbit coupling, which usually narrow it, and an optical one is lower again by the exciton's binding. Where the gap is indirect, a value that isn't said to be direct or indirect may be the lowest direct gap.", "Measured: band gap 3.54 eV (single crystal).", "Measured: band gap 3.57 eV (orthorhombic).", "Measured: band gap 3.57 eV (orthorhombic wurtzite-type (beta-NaFeO2 type), single crystal, 300 K, optical absorption edge).", "Measured: band gap 3.6 eV.", "Measured: band gap 3.56 eV (295 K, optical transmittance).", "Measured: band gap 3.57 eV (298 K).", "Measured: density 3.54 g/cm³ (orthorhombic).", "Measured: density 3.44 g/cm³ (single crystal, annealed, rose-coloured).", "Measured: volume 22.43 Å³/atom (diffraction)."], "notes_on_the_results": {"notes": ["Through its 4 S, Li shares corners with 4 Li (Li–S–Li 110 to 111°) and 8 In. Through its 4 S, In shares corners with 8 Li and 4 In (In–S–In 108°).", "Another structure of this formula, one built by analogy with a form of LiInSe₂, in space group I-42d, lies 2 meV per atom above the crystal, which counts as a tie, and has nearly the same volume.", "The relaxed crystal is itself among the listed phases, one from the Materials Project, and the Materials Project or the COD lists a sample in its space group.", "No moments survive from a start with parallel spins.", "The band gap is direct, at Γ."]}, "run_times": {"relaxation_and_ground_state": ["r²SCAN single point, 2 runs (16 atoms): 21 s (120 k-points) and 23 s (36 k-points, spin-polarised) on 4 vCPUs.", "r²SCAN relaxation (16 atoms, 36 k-points, 4 steps): 15 s on 4 vCPUs (AMD EPYC 9R45).", "r²SCAN single point with band energies, 2 runs (16 atoms, 36 k-points): 14 s (bands at 4 k-points) and 39 s (bands at 66 k-points) on 4 vCPUs (Intel Xeon 6975P-C).", "Together these used 7.5 vCPU-minutes."]}}